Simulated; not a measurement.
{"formula": "RhAu2In2Bi2", "space_group": "C2/m", "property": "plasma frequency and Fermi velocity", "method": {"name": "r²SCAN", "program": "The DFT code and BoltzTraP2 26.3.1", "known_error": "In our tests on 28 metals, its plasma frequencies missed the measured ones by 13% in the median and were mostly too high, most of all in the magnets Fe and FeSn, at 1.7 and 2.6 times the measured."}, "notes": ["BoltzTraP2 interpolated the bands from 952 irreducible k-points. The sums over the Fermi surface are at 300 K, without spin–orbit coupling. The plasma frequency is Drude's, unscreened. All electrons are taken to have one mean free path λ, which isn't calculated. Correlations that make electrons heavier are left out."], "structure": {"cell": {"a": 13.425, "b": 4.223, "c": 6.884, "beta": 120.86}, "sites": [["Rh", "2a", 0, 0, 0], ["Au", "4i", 0.2494, 0, 0.2438], ["In", "4i", 0.3864, 0, 0.0437], ["Bi", "4i", 0.1066, 0, 0.4627]], "relaxed_in": "r²SCAN", "starting_structure": "a calculated one from the Alexandria database"}, "values": {"plasma_frequency_eV": 4.34, "rms_fermi_velocity_1e5_m_per_s": 6.87, "resistivity_times_mean_free_path_1e-16_ohm_m2": 19.0, "lowest_plasma_frequency_eV": 3.63, "highest_plasma_frequency_eV": 5.27, "resistivity_times_mean_free_path_along_best_axis_1e-16_ohm_m2": 13.7, "resistivity_times_mean_free_path_along_worst_axis_1e-16_ohm_m2": 24.8}, "ground_state": {"method": "r²SCAN", "program": "dft", "energy_above_hull_meV_per_atom": 46, "magnetic_order": "none"}, "notes_on_the_results": {"notes": ["The plasma frequency is 5.27 eV along b, 3.94 at 9° from the normal to the bc plane and 3.63 at 9° from c, with a root mean square of 4.34. On their own k-mesh, these sums have 0.37 states per eV and atom at the Fermi level.", "The resistivity times λ is 13.7 × 10⁻¹⁶ Ω m² along b, 22.4 at 2° from the normal to the bc plane and 24.8 at 2° from c, with a harmonic mean of 19.0."]}, "run_times": {"this_property": ["r²SCAN single point with band energies, 5 runs (7 atoms, 288 k-points): from 12 s (bands at 137 k-points) to 22 s (bands at 952 k-points) on 16 vCPUs (AMD EPYC), summing to 83 s.", "BoltzTraP2, band interpolation and Boltzmann transport, 3 runs (7 atoms, 5 bands): from 6 s (137 irreducible k-points) to 8 s (952 irreducible k-points) on 4 vCPUs (Intel Xeon), summing to 21 s.", "Together these used 24 vCPU-minutes."]}}